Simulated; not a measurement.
{"film": "amorphous InGaZnO₄ (cooled at 270 K/ps)", "defect": "one H in an oxygen vacancy", "method": "Plane-wave PAW DFT in VASP 6.6.1, with the potentials In_d, Ga_d_GW, Zn, O and H, at 450 eV, in a periodic amorphous cell of about 72 metal atoms, made self-consistent at the one k-point (¼, ¼, ¼). Each run begins with a rough one in PBEsol, which in a charged cell gives a BRMIX warning, as it starts from neutral atoms. Every run is a single point at a structure that r²SCAN relaxed in our DFT code, in a cell that a learned potential had quenched. A defect's structure is a minimum from a search about one site. It needn't be the lowest there, nor its charge the stable one. The cell has one defect for about 100 O, and a uniform background cancels any charge. Its O are matched to the perfect film's by the least movement, which also names any vacant site, and a distance from the defect is from the nearest of that site and its H. r²SCAN and LAK are meta-GGAs, and HSE06 is a screened hybrid. A quadrupole coupling, as NMR sees it, is C_Q = eQV_zz/h, where V_zz is the largest principal value in size of the electric field gradient at the nucleus, with the atoms at rest and no spin. η is that tensor's asymmetry, from 0 to 1, and near 1 the sign of C_Q means little. Q is 2.85783 for ²H, −25.58 for ¹⁷O, 772 for ¹¹⁵In, 107 for ⁷¹Ga and 122 for ⁶⁷Zn, in mb (Pyykkö, Mol. Phys. 116, 1328, 2018), the last good to 8%. The cores are frozen, so their polarisation is left out. The atoms described are any H, any hydroxyl's O, the nearest metal to any H on metal and, where electrons are trapped, the nearby metal or pair of metals whose spheres gain most s electrons in r²SCAN. Beside an H, those must also match the metals that hold the electrons in our DFT code. If that leaves no O or no metal, the most changed one is added, which is that within 4 Å whose 1s level the defect moves most, up or down. In, Ga and Zn count as bonded to O within 2.65, 2.35 and 2.5 Å, and to H within 2.45, 2.2 and 2.25, and H to O within 1.3.", "film's_making": "The film is modelled by 8 cubic, periodic and stoichiometric cells of 168 atoms, with no surface and no hydrogen of their own. A learned potential cooled each from a melt, at 270 K/ps from 1,900 to 700 K, at no pressure. r²SCAN relaxed the cells to zero pressure, though a cube keeps a shear stress of about 1 GPa, and aged them: it put a vacancy (neutral, and +2) or a proton at each O, or a hydride beside each metal atom, relaxed, undid that and relaxed again, and kept any form that was over 0.04 eV lower with no O–O or metal–metal bond. A wider search can still find lower ones. A sputtered or ALD film isn't made so, and its structure may differ.", "known_errors": "Against PySCF's r²SCAN with all electrons in 11 small molecules, the gradients at In, Ga and Zn were on average 10 to 12% too small with the usual potentials, and 2 to 4% with semicore ones, which free the next s and p shells. With either they were about 4% too small at O, and 3% too large at H. In four cells of amorphous InGaZnO₄, semicore potentials raised In's by 10%, Ga's by 9% and Zn's by 4%. No value here is corrected for that. In five defects' cells with the usual potentials, a cutoff of 600 eV or four k-points moved an element's in r²SCAN by under 1% on average. No larger cell was tried, and no second code has repeated a film.", "lab_check": "Against seven measured couplings of Zn, Ga and O in crystalline oxides and hydroxides, r²SCAN's median miss was 20%, which misses our bar of 15%, LAK's 20% and HSE06's 18%. r²SCAN's were 20 to 26% too small at three Ga, 43% at the one Zn, and up to 17% too large at three O. With semicore potentials, which we tried afterwards, its median miss was 18%. We found none at In or H, or in a film.", "series": "Quadrupole couplings: single H atoms in oxygen vacancies in amorphous InGaZnO₄ (cooled at 270 K/ps)", "cell": {"name": "cell 3, site 167, from a later search", "atoms_with_no_defect": "In24 Ga24 Zn24 O96", "side_Å": 13.01, "film's_density_g/cm³": 5.75}, "charge": "−1", "hydrogen_is": "H on metal", "metals_about_the_vacant_site_in_the_perfect_film": "In2Zn2", "atoms_within_4_Å_of_the_defect_or_described_below,_by_their_numbers_in_this_cell,_xyz_in_Å": "the vacant site: -0.40 -0.32 -2.29; H 167: 0.00 0.00 0.00; Zn 65: 1.16 -0.09 -2.16; Ga 34: 1.37 0.29 0.93; Zn 67: -1.29 0.74 -0.99; In 7: -0.92 -2.06 -2.06; In 20: -1.28 0.17 -4.35; O 163: -0.08 0.14 2.38; O 150: 2.38 -0.20 -0.57; O 112: -2.14 1.53 -2.93; O 123: -1.80 1.92 0.57; O 139: -2.58 -1.49 -3.48; O 148: -2.70 -0.69 -0.72; O 103: 1.64 2.17 0.73; O 122: -0.02 2.44 -1.59; O 155: 0.36 -0.88 -5.15; Ga 36: -1.13 -1.38 2.57; O 162: 0.00 1.89 -4.56; O 77: 2.63 -1.23 -2.93; O 157: 0.52 -3.09 -0.86; O 136: 0.33 -3.26 -3.56; Zn 53: -1.82 1.35 2.40; O 158: -1.06 -2.80 1.47; O 125: 2.58 -0.29 2.25; Ga 26: -0.69 2.97 -3.27; Ga 31: -3.82 -1.08 -2.13; O 119: 2.49 1.60 -2.86; In 22: -0.56 3.58 0.18; Ga 43: 0.70 -3.56 0.96; In 5: 1.95 -2.04 -4.69; In 6: 2.07 2.94 -1.26; O 149: -2.79 -0.41 2.63; O 118: -2.12 -3.76 -1.73; Zn 48: -3.82 -0.39 0.87", "about_this_form": ["A wider search in r²SCAN has since found a lower form at this site and charge.", "In r²SCAN this form's highest filled level lies over the conduction edge or within 0.3 eV of it, so in a larger cell the band may take its electrons.", "Its H is bonded as at charge +1, and metals nearby trap the two further electrons. Except in Ga-rich films with no In, such forms nearly always lie over their site's form at +1 in HSE06, even with the Fermi level at the conduction edge."], "nuclei": [{"nucleus": "²H of atom 167", "is": "an H on metal", "neighbours_(and_how_many_O_each_metal_has)": "Ga at 1.68 Å (4 O), Zn at 1.79 Å (4 O); nearest O at 2.38 and 2.46 Å", "C_Q_MHz": {"r²SCAN": 0.068, "LAK": 0.071, "HSE06": 0.072}, "η": {"r²SCAN": 0.09, "LAK": 0.08, "HSE06": 0.1}}, {"nucleus": "¹⁷O of atom 163", "is": "the most changed O within 4 Å", "neighbours_(and_how_many_O_each_metal_has)": "Ga at 1.87 Å (4 O), Zn at 1.97 Å (4 O), Ga at 2.05 Å (4 O), Zn at 2.12 Å (4 O)", "from_the_defect_Å": 2.38, "in_the_perfect_film": "Ga at 1.90 Å (4 O), Ga at 1.90 Å (4 O), Zn at 2.08 Å (4 O), Zn at 2.26 Å (4 O)", "moved_from_there_Å": 0.21, "in_the_perfect_film_in_r²SCAN": {"C_Q_MHz": 4.39, "η": 0.73}, "C_Q_MHz": {"r²SCAN": 3.52, "LAK": 3.38, "HSE06": 3.62}, "η": {"r²SCAN": 0.94, "LAK": 0.97, "HSE06": 0.93}}, {"nucleus": "⁷¹Ga of atom 34", "is": "the nearest metal to an H on metal", "neighbours": "O at 1.88, 1.88, 1.92 and 2.05 Å; H at 1.68 Å; nearest metal Zn at 3.12 Å", "from_the_defect_Å": 1.68, "in_the_perfect_film": "O at 1.79, 1.82, 1.88 and 1.90 Å; nearest metal Zn at 3.07 Å", "moved_from_there_Å": 0.27, "in_the_perfect_film_in_r²SCAN": {"C_Q_MHz": -17.1, "η": 0.94}, "C_Q_MHz": {"r²SCAN": 19.0, "LAK": 19.2, "HSE06": 19.7}, "η": {"r²SCAN": 0.37, "LAK": 0.39, "HSE06": 0.36}}, {"nucleus": "¹¹⁵In of atom 7", "is": "a metal with a share of the trapped electrons", "neighbours": "O at 2.10, 2.14, 2.26, 2.29 and 2.61 Å; nearest metal Zn at 2.87 Å", "from_the_defect_Å": 1.84, "in_the_perfect_film": "O at 2.02, 2.08, 2.13, 2.25, 2.31 and 2.45 Å; nearest metal Ga at 2.99 Å", "moved_from_there_Å": 0.3, "s_electrons_gained_in_r²SCAN": 0.09, "in_the_perfect_film_in_r²SCAN": {"C_Q_MHz": 357, "η": 0.82}, "C_Q_MHz": {"r²SCAN": 324, "LAK": 326, "HSE06": 344}, "η": {"r²SCAN": 0.73, "LAK": 0.78, "HSE06": 0.77}}, {"nucleus": "⁶⁷Zn of atom 65", "is": "a metal with a share of the trapped electrons", "neighbours": "O at 2.01, 2.02 and 2.26 Å; nearest metal Zn at 2.84 Å", "from_the_defect_Å": 1.58, "in_the_perfect_film": "O at 1.87, 1.96, 2.00 and 2.01 Å; nearest metal In at 3.08 Å", "moved_from_there_Å": 0.39, "s_electrons_gained_in_r²SCAN": 0.05, "in_the_perfect_film_in_r²SCAN": {"C_Q_MHz": -21.8, "η": 0.78}, "C_Q_MHz": {"r²SCAN": -18.7, "LAK": -20.1, "HSE06": -19.9}, "η": {"r²SCAN": 0.94, "LAK": 0.88, "HSE06": 0.89}}], "other_atoms_within_4_Å": {"columns": "the atom (and its neighbours), its distance from the defect in Å, C_Q in MHz in the perfect film in r²SCAN, the same here in r²SCAN, LAK and HSE06, and η here in r²SCAN", "rows": ["Zn 67 (4 O and 1 H, was 5 O) 1.79 21.5 -7.8 -7.8 -7.9 0.83", "In 20 (5 O, was 6 O) 2.29 154 246 239 256 0.45", "O 150 (InGaZn) 2.46 5.00 3.47 -3.18 3.69 0.98", "O 112 (InGa2Zn) 2.61 1.96 -2.09 1.96 -2.24 0.94", "O 123 (InZn3) 2.69 2.44 2.08 2.00 2.12 0.21", "O 139 (In3Ga) 2.75 2.68 3.02 2.86 3.10 0.43", "O 148 (InGaZn2) 2.81 2.47 3.85 3.55 3.99 0.34", "O 103 (InGa2) 2.81 4.10 4.08 3.75 4.27 0.26", "O 122 (In2GaZn) 2.87 2.26 -1.62 -1.62 -1.69 0.71", "O 155 (In3) 3.01 6.13 6.34 5.87 6.61 0.51", "Ga 36 (4 O) 3.14 19.7 20.2 20.3 21.0 0.74", "O 162 (In2Ga) 3.19 4.54 4.49 4.14 4.75 0.38", "O 77 (In3Zn) 3.23 -2.55 -2.02 -1.88 -2.22 0.23", "O 157 (InGa2) 3.25 3.87 4.58 4.36 4.69 0.31", "O 136 (In2GaZn) 3.29 -1.89 -2.11 -2.06 -2.13 0.53", "Zn 53 (4 O) 3.30 32.4 23.7 24.3 24.1 0.20", "O 158 (Ga2Zn) 3.34 5.12 5.57 5.26 5.71 0.28", "O 125 (Ga2Zn) 3.43 5.35 5.74 5.43 5.90 0.79", "Ga 26 (5 O) 3.44 23.8 23.2 23.5 23.9 0.67", "Ga 31 (4 O) 3.51 8.4 7.7 7.7 -8.1 0.99", "O 119 (In3Zn) 3.51 3.33 3.28 2.97 3.54 0.76", "In 22 (5 O) 3.63 -215 -233 -231 -248 0.68", "Ga 43 (5 O) 3.75 11.6 -15.2 -15.3 -15.7 0.77", "In 5 (5 O) 3.77 292 -264 -262 -280 0.98", "In 6 (5 O) 3.80 359 315 311 330 0.41", "O 149 (InGaZn2) 3.86 -1.00 -1.45 -1.37 -1.54 0.62", "O 118 (InGaZn) 3.89 -4.87 -4.89 -4.67 -5.08 0.95", "Zn 48 (4 O) 3.94 10.1 -9.6 -9.6 -10.0 0.97"]}, "run_times": ["r²SCAN ground state, with core levels and field gradients, in VASP, 2 runs (168 atoms): 503 to 626 s each on 16 vCPUs (AMD EPYC).", "LAK ground state, with core levels and field gradients, in VASP (168 atoms): 877 s on 16 vCPUs (AMD EPYC).", "HSE06 ground state, with core levels and field gradients, in VASP (168 atoms): 2,273 s on 16 vCPUs (AMD EPYC)."]}